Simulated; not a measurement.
{"formula": "GeAsTe", "space_group": "Pnna", "property": "lattice thermal conductivity", "of": {"temperature_K": 300}, "method": {"name": "the phonons' Boltzmann equation with three-phonon, four-phonon and isotope scattering, and wave-like tunnelling between branches, on forces from r²SCAN+rVV10", "program": "The DFT code, phono3py 4.13 and FourPhonon 1.3, with our own scripts for the force constants", "known_error": "In our test of r²SCAN+rVV10 near 300 K on 14 crystals of layers or chains, and none of molecules, it was typically a factor of 1.4 from the measured value, and mostly too high."}, "notes": ["The crystal is taken as perfectly ordered, and any mixing of its elements on one kind of site, as in a solid solution, would usually lower the conductivity, and greatly if their masses differ widely.", "The conductivity is a mean over directions, for the perfect lattice as it is at 0 K, whether or not that survives to this temperature.", "The force constants were fitted to the forces in 58 randomly displaced supercells, with Born charges found by perturbation theory with r²SCAN.", "Across weak bonds the value is the least sure: in three layered crystals, other random supercells moved it by 11 to 24%, and the ratio of the best direction to the worst by up to 37%.", "The strongest bonds set the cubic forces' share, which says little of a loosely held atom.", "The carriers' medians are weighted by the heat that each mode carries, and that of the free path needn't be the product of the other two. These medians follow whichever modes still carry the heat, so more scattering can raise them.", "The carriers' speed along a direction is only its part that way, and the figures that name no direction are of the mean.", "Branches are counted from the lowest at each wavevector.", "The phonons' mesh has 275 wavevectors, and a listed mode's share of the heat is that of all its equivalent wavevectors together. The modes nearest Γ also stand for the longer waves that the mesh misses, so their shares, and those of the lowest frequencies, depend on the mesh.", "Tunnelling between branches is in the conductivity, and is left out of the shares of the heat and of the medians.", "An element's sites are numbered in the order in which the structure lists them.", "Wavevectors q are in the reciprocal axes of the conventional cell.", "The values leave out spin–orbit coupling.", "The remaining notes are on the crystal's structure and ground state.", "Without spin–orbit coupling, a narrow gap in r²SCAN+rVV10 of a compound of Sb, Te, Hg or Tl can be too wide as well as too narrow."], "caution": "Some of these results are doubtful; see the notes after them.", "values": {"conductivity_W_per_m_K": 2.3, "conductivity_by_axis_W_per_m_K": {"a": 3.3, "b": 3.0, "c": 0.57}, "isotopically_pure_conductivity_W_per_m_K": 2.3, "conductivity_in_100_nm_grains_W_per_m_K": 1.5, "conductivity_by_axis_within_one_100_nm_grain_W_per_m_K": {"a": 2.2, "b": 1.9, "c": 0.36}, "frequency_below_which_heat_is_carried_in_100_nm_grains_cm-1": {"50%": 36, "90%": 101}, "percent_of_heat_by_the_lowest_three_branches_in_100_nm_grains": 36, "lattice_thermal_diffusivity_mm2_per_s": 1.7, "isochoric_heat_capacity_MJ_per_m3_K": 1.33, "heat_carriers": {"median_free_path_nm": 38, "median_speed_km_per_s": 1.5, "median_lifetime_ps": 24, "percent_of_heat_capacity_that_carries_half_the_heat": 1.0}, "heat_carriers_along_the_best_direction": {"median_speed_km_per_s": 1.3, "median_lifetime_ps": 22, "percent_of_heat_capacity_that_carries_half_the_heat": 0.73}, "heat_carriers_along_the_worst_direction": {"median_speed_km_per_s": 0.83, "median_lifetime_ps": 37, "percent_of_heat_capacity_that_carries_half_the_heat": 0.2}, "frequency_below_which_heat_is_carried_cm-1": {"50%": 28, "90%": 82}, "percent_of_heat_by_frequency_cm-1": {"0 to 20": 28, "20 to 40": 43, "40 to 60": 13, "60 to 80": 5, "80 to 100": 4, "100 to 120": 2, "over 120": 4}, "percent_of_heat_by_branch": {"1": 11, "2": 19, "3": 22, "4": 5, "5": 5, "6": 7, "7 to 72": 32}, "modes_that_carry_the_most_heat": [{"branch": 3, "at": "q = (0, 1/5, 1/5)", "equivalent_wavevectors": 4, "frequency_cm-1": 21, "speed_km_per_s": 2.9, "lifetime_ps": 85, "percent_of_heat": 4.5}, {"branch": 3, "at": "q = (0, 1/5, 0)", "equivalent_wavevectors": 2, "frequency_cm-1": 21, "speed_km_per_s": 3.0, "lifetime_ps": 110, "percent_of_heat": 4.0}, {"branch": 3, "at": "q = (1/11, 0, 0)", "equivalent_wavevectors": 2, "frequency_cm-1": 20, "speed_km_per_s": 3.3, "lifetime_ps": 100, "percent_of_heat": 4.0}, {"branch": 2, "at": "q = (1/11, 0, 1/5)", "equivalent_wavevectors": 4, "frequency_cm-1": 16, "speed_km_per_s": 2.5, "lifetime_ps": 74, "percent_of_heat": 2.7}, {"branch": 2, "at": "q = (1/11, 0, 0)", "equivalent_wavevectors": 2, "frequency_cm-1": 15, "speed_km_per_s": 2.6, "lifetime_ps": 96, "percent_of_heat": 2.3}, {"branch": 2, "at": "q = (0, 1/5, 0)", "equivalent_wavevectors": 2, "frequency_cm-1": 17, "speed_km_per_s": 2.6, "lifetime_ps": 74, "percent_of_heat": 2.0}, {"branch": 6, "at": "q = (1/11, 1/5, 1/5)", "equivalent_wavevectors": 8, "frequency_cm-1": 33, "speed_km_per_s": 2.6, "lifetime_ps": 27, "percent_of_heat": 2.0}, {"branch": 2, "at": "q = (0, 1/5, 1/5)", "equivalent_wavevectors": 4, "frequency_cm-1": 19, "speed_km_per_s": 2.5, "lifetime_ps": 50, "percent_of_heat": 1.9}], "heat_capacity_weighted_anharmonic_linewidth_percent_of_frequency": 0.85, "cubic_forces_at_classical_thermal_displacements_percent_of_harmonic": 17, "four_phonon_percent_of_heat_carrying_phonons_scattering": 11, "tunnelling_percent_of_conductivity": 3}, "structure": {"cell": {"a": 5.294, "b": 10.399, "c": 12.845}, "sites": [["Ge", "4c", 0.25, 0, 0.2286], ["Ge", "4d", 0.7267, 0.25, 0.25], ["As", "8e", 0.0739, 0.5784, 0.853], ["Te", "8e", 0.0664, 0.668, 0.3974]], "relaxed_in": "r²SCAN+rVV10", "starting_structure": "a guess, made by putting other elements into another crystal's structure, and relaxing or resizing it with learned potentials"}, "ground_state": {"method": "r²SCAN+rVV10", "program": "dft", "energy_above_hull_meV_per_atom": 13, "magnetic_order": "none"}, "notes_on_the_results": {"notes": ["The conductivity would be 14% higher without four-phonon scattering, and 1% lower in the relaxation-time approximation.", "Our own correction for the longest sound waves, which phono3py's mesh samples poorly, gives 13% of the conductivity.", "The grains' walls are taken to scatter every phonon. The conductivity in grains includes 0.08 W/(m K) of tunnelling, which was calculated again with the walls' scattering added to the modes' widths. The values by axis within one grain include tunnelling.", "Tunnelling isn't calculated again for the mean values without four-phonon scattering and with one isotope of each element, but is held at 0.08 W/(m K).", "By the fitted force constants, the lowest optical mode at Γ is 18 cm⁻¹, moving the atoms mostly along b, with 45% of its kinetic energy on Te, 28% on As and 27% on Ge (14% on Ge2 and 13% on Ge1); and the lowest mode of the waves that double the cell, at q = (0, 0, 1/2), is 10 cm⁻¹, moving the atoms mostly along b, with 43% of its kinetic energy on Te, 29% on As and 28% on Ge (14% on Ge1 and 14% on Ge2). Under 40 cm⁻¹ the fit can be off by tens of cm⁻¹, and can hide a weak instability. A mode can be low because its atoms are heavy, so these shares needn't show which atom is held most loosely.", "In its harmonic spectrum, by frozen waves, a mode at Γ or on the zone's boundary is too soft, beside the calculation's noise, to be sure of its frequency or that it's real."]}, "run_times": {"this_property": ["Drawing of randomly displaced supercells: 2 s on 4 vCPUs (AMD EPYC).", "r²SCAN+rVV10 single point, 62 runs: from 10 s (72 atoms, 3 k-points) to 95 s (120 atoms, 2×2×2 k-mesh) on 16 vCPUs, summing to 37 min.", "r²SCAN DFPT permittivity and Born charges with their ground state (24 atoms, 36 k-points, further k-points of its own for the field's response): 1.9 min on 16 vCPUs (AMD EPYC).", "phono3py and FourPhonon, phonon Boltzmann transport with three-phonon scattering and randomly sampled four-phonon processes, after a fit of force constants to given forces (24 atoms, 275 three-phonon q-points): 5.1 min on 16 vCPUs (AMD EPYC).", "Together these used 12 vCPU-hours."]}}